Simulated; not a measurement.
{"film": "amorphous In–Ga oxide (In:Ga = 3:1)", "defect": "one N in place of an O", "series": "N atoms in place of O in amorphous In–Ga oxide (In:Ga = 3:1), from site to site", "method": "Plane-wave PAW DFT in our DFT code, at the one k-point (¼, ¼, ¼) and at the film's own fixed lattice. r²SCAN found the structures, with the middle of a smooth cutoff at 330 eV in the searches and then at 540 eV. HSE06, DD-PBE0 and HISS are single points at those structures, at 510 eV. DD-PBE0 has 1/ε∞ = 0.255 of exact exchange, by the film's calculated ε∞, and HISS is a double range-separated hybrid. An even number of electrons was relaxed without spin, and then tested for a lower magnetic state in r²SCAN, but not in the hybrids. \"HSE06, relaxed\" is no single point, but has each structure converged again in HSE06. At each charge DFT relaxed starting structures about the site. Where a first round of those gave a form of the wanted sort, with an even number of electrons, a learned potential proposed more. The lowest form of that sort was taken, which needn't be the lowest in the cell. Where hops were searched, it then settled, step by step, into any lower minimum that it reaches with its charge kept, either over less than 0.2 eV or, if that minimum is no hop away, by a way no higher than its lowest hop. The film wasn't annealed about it. At −1 it's the ion N³⁻ at the chosen O's site, or within 2.5 Å of it. At 0 that N has one hole, and at +1 it's bonded to a neighbouring O, wherever the two then lie. A lone N with two holes, or one that is bonded to several O, wasn't searched. A single hole counts as trapped if two atoms have at least 0.45 of its spin in r²SCAN, by Hirshfeld's moments. r²SCAN tends to spread a hole, and to distort the film too little about it. It may find none where a hybrid would, and the hybrids' single points may bind one too weakly. That, or a missed form, would make the correlation energy U too low. A formation energy has the Fermi level at the same method's conduction edge, counts N from ½N₂ and O from ½O₂ at rest, and has Kumagai and Oba's correction for a charge's images. A level (q/q′) is the Fermi level at which those charges' lowest forms tie. Unless they say otherwise, levels are counted from the same method's conduction edge in the perfect cell, with its atoms at rest, so a positive one is in the band. The valence edge is that cell's highest filled level, and a level under it means that the holes would rather be in the band. Two charges' forms may lie at different places, and what is calculated from both then includes the energy of that move. The edges are from a 2×2×2 mesh through Γ. Electrons that spread over more than a quarter of the atoms are the band's, and give no value. Atoms' charges and spins, lengths and harmonic wavenumbers are r²SCAN's, the last with all but the defect's own atoms held. A free energy adds the ideal gases, those atoms' modes and an O₂'s spin states, less the chosen O's three modes for each O of the film that those atoms include or replace, and no other change in the film's vibrations or edges. To see whether the glass itself had relaxed, each of r²SCAN's forms was undone and relaxed, which can miss a gain. A form one hop away wasn't, and may include one. It's the end of a hop that was recorded, and others may end lower. In, Ga and Zn count as bonded to O, F or N within 2.65, 2.35 and 2.5 Å, and to Cl within 0.35 more. Two anions are bonded within 2.1 Å, or 2.3 with Cl. A metal's count of O leaves out an added O₂. Its bond to O is broken or made if it passes that length by 0.15 Å on both sides. Coordinates are in Å from the middle of the defect's anions, or from the O that has most of a lone hole, as are a form's distances to the chosen site and to other forms. The film's change leaves out any atom that is added or taken out, with its bonds.", "film's_making": "The film is modelled by 8 cubic, periodic and stoichiometric cells of 180 atoms, with no surface and no hydrogen of their own. A learned potential cooled each from a melt, at 10 K/ps from 1,900 to 700 K, at no pressure. r²SCAN relaxed the cells to zero pressure, though a cube keeps a shear stress of about 1 GPa, and aged them: it put a vacancy (neutral, and +2) or a proton at each O, or a hydride beside each metal atom, relaxed, undid that and relaxed again, and kept any form that was over 0.04 eV lower with no O–O or metal–metal bond. A wider search can still find lower ones. A sputtered or ALD film isn't made so, and its structure may differ.", "known_errors": "At 30 sites of ten such defects in three compositions, r²SCAN's search was repeated with up to twice the starts and other random shakes. Of their 55 forms, 51 kept their energy within 0.05 eV. The other four differed by 0.3 to 0.5 eV (20 to 35% of r²SCAN's mean gap), two each way, so a search can miss a lower form. In cells four times as large, relaxed again in r²SCAN at the lower cutoff and with no new search, 55 formation energies moved by 0.13 eV, and 39 levels by 0.12 (root mean squares; both about 9% of that gap). Those of charged added O, of two holes and of two trapped electrons moved by up to 0.5. At the same structures, 16 r²SCAN levels differed in VASP by 0.04 eV, and 47 formation energies by 0.08 (root mean squares; 3 and 6% of that gap). From each method's conduction edge, 27 two-electron levels of added O, and of N, F or Cl in an O's place, lay on average 0.60 eV higher in r²SCAN than in the RPA with G₀W₀'s edge, and 0.42 higher in HSE06 (20 and 14% of G₀W₀'s gap). DD-PBE0's and HISS's differed from the RPA's by 2 and 4% of it (root mean squares).", "lab_check": "No energy or level of this defect in an amorphous film was compared with a measurement, so those and their trends with composition are unchecked. In crystals, the enthalpies of making Zn₃N₂, GaN and InN from their metals' oxides and N₂, with O₂ given off, were compared with measured ones, at 298 K and with r²SCAN's harmonic modes. HSE06's were 8% too low (0.39 eV for each N; a root mean square), which misses our bar of 0.2 eV, DD-PBE0's 8%, r²SCAN's 6% and HISS's 3%. HSE06's changes between metals were off by 22% of the measured changes, within our bar of 50%. In crystalline ZnO, the (0/−1) level's depth under the conduction edge was compared with a measured optical threshold. HSE06's was 45% too shallow (0.95 eV), which misses our bar of 0.3 eV, r²SCAN's 72%, DD-PBE0's 30% and HISS's 27%, though a threshold can overstate a level's depth. There HSE06 puts most of the neutral form's hole on N, as is observed. The level's change between oxides is unchecked. HSE06's gap of amorphous InGaZnO₄ is 21% under measured ones, and DD-PBE0's and HISS's are 8 to 9% over.", "cell": {"atoms": "In54 Ga18 O108", "side_Å": 13.26, "film's_density_g/cm³": 6.51}, "site": "cell 7, site 162 (In3Ga), an O that was chosen at random, apart from its cell's others", "that_O_in_the_perfect_film": {"its_metals_(and_how_many_O_each_has)": "Ga at 1.95 Å (6 O), In at 2.14 Å (6 O), In at 2.26 Å (6 O), In at 2.45 Å (6 O)", "Bader_charge_e": -1.33, "electron's_potential_energy_over_the_mean_at_O_eV": 0.04, "atoms_within_3.5_Å_of_it_xyz": "O 0.00 0.00 0.00; Ga 0.01 -0.34 -1.92; In -0.46 -1.67 1.26; In 0.37 1.59 1.57; In 2.31 -0.81 0.00; O 1.25 -1.75 -1.65; In -1.86 2.01 -0.62; O 0.11 2.85 -0.28; O 1.32 1.06 -2.32; O 2.28 0.66 1.70; O -1.42 1.01 -2.38; O -1.71 -1.56 -1.83; O -0.13 -0.22 2.95; O 1.58 -2.03 1.54; O -1.80 1.97 1.50; O -2.58 -1.41 1.41"}, "cell's_gap_eV": {"r²SCAN": 1.27, "HSE06": 2.28, "DD-PBE0": 3.02, "HISS": 3.25, "HSE06, relaxed": 2.34}, "calculated_static_permittivity_in_the_correction": 15.0, "charges": [{"charge": "+1", "starting_structures": "33", "it_is": "N bonded to an O", "bonds": ["O–N at 1.493 Å"], "its_anions": [{"atom": "O", "its_metals_(and_how_many_O_each_has)": "In at 2.22 Å (5 O), In at 2.32 Å (5 O)", "Bader_charge_e": -0.86}, {"atom": "N", "its_metals_(and_how_many_O_each_has)": "Ga at 1.88 Å (3 O), In at 2.14 Å (4 O), In at 2.31 Å (5 O)", "Bader_charge_e": -0.89}], "from_the_chosen_site_Å": 2.23, "film's_change": {"furthest_move": "In by 1.11 Å", "move_over_0.5_Å": "1 In, 3 O and 1 Ga", "bonds_broken": "4 In–O and 2 Ga–O", "bonds_made": "3 In–O and 1 Ga–O"}, "atoms_within_3.5_Å_xyz": "O 0.12 -0.66 -0.33; N -0.12 0.66 0.33; Ga -0.55 1.71 -1.17; In 1.69 0.96 1.42; In -1.20 0.00 2.26; In -1.87 -1.79 -0.71; In 1.28 -1.24 -2.13; O -2.82 -0.01 -0.59; O 0.82 -0.32 2.82; O -1.87 -1.90 1.36; O -1.02 0.80 -2.74; O 3.01 -0.76 1.09; O -0.39 -2.70 -1.92; O 0.69 3.03 -1.46", "its_own_atoms'_wavenumbers_cm⁻¹": [817, 726, 512, 360, 290, 268], "highest_filled_Kohn–Sham_level,_where_it's_over_the_valence_edge_and_lies_at_the_defect,_from_the_conduction_edge_eV": {"r²SCAN": -0.87, "HSE06": -1.78, "DD-PBE0": -2.52, "HISS": -2.67, "HSE06, relaxed": -1.78}, "formation_energy_eV": {"r²SCAN": 5.46, "HSE06": 5.54, "DD-PBE0": 5.88, "HISS": 6.23, "HSE06, relaxed": 5.57}, "of_which_the_images'_correction_in_r²SCAN_eV": 0.05, "to_add_for_a_free_energy_eV": {"against": "1 bar of N₂ and 0.2 bar of O₂", "100 °C": -0.04}}, {"charge": "0", "starting_structures": "9, of which 1 shared their charge with a band, or had no bond to hold it", "its_anions": [{"atom": "N", "its_metals_(and_how_many_O_each_has)": "Ga at 1.98 Å (5 O), In at 2.16 Å (5 O), In at 2.26 Å (5 O), In at 2.64 Å (5 O)", "Bader_charge_e": -1.21, "spin": 0.72}], "atoms_with_at_least_0.1_of_the_hole's_spin": [{"atom": "N", "its_metals_(and_how_many_O_each_has)": "Ga at 1.98 Å (5 O), In at 2.16 Å (5 O), In at 2.26 Å (5 O), In at 2.64 Å (5 O)", "Bader_charge_e": -1.21, "spin": 0.72, "is_the_defect's_own_atom": true}], "from_the_chosen_site_Å": 0.2, "film's_change": {"furthest_move": "In by 0.10 Å"}, "atoms_within_3.5_Å_xyz": "N 0.00 0.00 0.00; Ga 0.18 -0.39 -1.94; In -0.26 -1.74 1.26; In 0.53 1.55 1.56; In -1.65 1.96 -0.64; In 2.58 -0.91 0.00; O 1.46 -1.77 -1.63; O 0.29 2.86 -0.31; O -1.26 0.98 -2.43; O -1.55 -1.63 -1.86; O 1.50 1.02 -2.34; O -1.65 1.97 1.50; O 2.44 0.61 1.61; O 0.07 -0.29 2.98; O 1.80 -2.09 1.53; O -2.41 -1.47 1.41", "formation_energy_eV": {"r²SCAN": 4.98, "HSE06": 5.02, "DD-PBE0": 5.03, "HISS": 5.13, "HSE06, relaxed": 5.02}}, {"charge": "−1", "starting_structures": "25", "it_is": "a nitride ion", "its_anions": [{"atom": "N", "its_metals_(and_how_many_O_each_has)": "Ga at 1.93 Å (5 O), In at 2.13 Å (5 O), In at 2.19 Å (5 O), In at 2.40 Å (5 O), In at 2.58 Å (5 O)", "Bader_charge_e": -1.61}], "from_the_chosen_site_Å": 0.08, "film's_change": {"furthest_move": "In by 0.17 Å"}, "atoms_within_3.5_Å_xyz": "N 0.00 0.00 0.00; Ga 0.02 -0.40 -1.88; In -0.44 -1.69 1.22; In 0.42 1.51 1.54; In 2.25 -0.84 0.00; In -1.73 1.81 -0.59; O 1.25 -1.85 -1.71; O 0.14 2.87 -0.32; O 1.33 0.99 -2.39; O -1.42 0.94 -2.45; O 2.34 0.58 1.78; O -0.10 -0.30 2.99; O -1.72 -1.66 -1.88; O -1.80 1.95 1.53; O 1.61 -2.13 1.55; O -2.60 -1.50 1.44", "its_own_atoms'_wavenumbers_cm⁻¹": [673, 554, 323], "highest_filled_Kohn–Sham_level,_where_it's_over_the_valence_edge_and_lies_at_the_defect,_from_the_conduction_edge_eV": {"r²SCAN": -0.78, "HSE06": -1.57, "DD-PBE0": -2.29, "HISS": -2.34, "HSE06, relaxed": -1.62}, "formation_energy_eV": {"r²SCAN": 4.49, "HSE06": 4.24, "DD-PBE0": 3.94, "HISS": 4.04, "HSE06, relaxed": 4.2}, "of_which_the_images'_correction_in_r²SCAN_eV": 0.1, "to_add_for_a_free_energy_eV": {"against": "1 bar of N₂ and 0.2 bar of O₂", "100 °C": -0.05}}], "between_the_charges'_forms_in_r²SCAN_Å": {"+1 and 0": 2.4, "+1 and −1": 2.3, "0 and −1": 0.2}, "levels_from_the_conduction_edge_eV": {"(+1/−1)": {"r²SCAN": -0.49, "HSE06": -0.65, "DD-PBE0": -0.97, "HISS": -1.1, "HSE06, relaxed": -0.69}, "(+1/0)": {"r²SCAN": -0.48, "HSE06": -0.51, "DD-PBE0": -0.85, "HISS": -1.1, "HSE06, relaxed": -0.55}, "(0/−1)": {"r²SCAN": -0.5, "HSE06": -0.78, "DD-PBE0": -1.09, "HISS": -1.09, "HSE06, relaxed": -0.82}}, "those_levels_over_the_valence_edge_eV": {"(+1/−1)": {"r²SCAN": 0.78, "HSE06": 1.63, "DD-PBE0": 2.05, "HISS": 2.15, "HSE06, relaxed": 1.65}, "(+1/0)": {"r²SCAN": 0.79, "HSE06": 1.76, "DD-PBE0": 2.17, "HISS": 2.15, "HSE06, relaxed": 1.79}, "(0/−1)": {"r²SCAN": 0.77, "HSE06": 1.5, "DD-PBE0": 1.92, "HISS": 2.16, "HSE06, relaxed": 1.52}}, "correlation_energy_U,_the_second_electron's_level_less_the_first's_eV": {"r²SCAN": -0.02, "HSE06": -0.26, "DD-PBE0": -0.24, "HISS": 0.01, "HSE06, relaxed": -0.27}, "stablest_of_these_charges_at_the_conduction_edge,_before_any_hop": {"r²SCAN": "−1", "HSE06": "−1", "DD-PBE0": "−1", "HISS": "−1", "HSE06, relaxed": "−1"}, "those_methods_agree_on_it": true, "formation_energy_of_this_site's_bare_vacancy,_before_any_settling_elsewhere,_by_charge_eV": {"+2": {"r²SCAN": 3.0, "HSE06": 3.14, "DD-PBE0": 3.81, "HISS": 4.32, "HSE06, relaxed": 3.19}, "0": {"r²SCAN": 3.69, "HSE06": 3.55, "DD-PBE0": 3.61, "HISS": 4.2, "HSE06, relaxed": 3.49}}, "energy_of_filling_it_from_½N₂,_with_electrons_at_the_conduction_edge_eV": {"from charge 0 to −1": {"r²SCAN": 0.8, "HSE06": 0.69, "DD-PBE0": 0.33, "HISS": -0.16, "HSE06, relaxed": 0.71}, "from charge +2 to −1": {"r²SCAN": 1.49, "HSE06": 1.1, "DD-PBE0": 0.13, "HISS": -0.28, "HSE06, relaxed": 1.01}}, "repeats": [{"method": "r²SCAN in VASP 6.6.1, with its usual PAW potentials (In_d, Ga_d, Zn, O and N), at 600 eV and at the same k-point and structures. Where a filled level lies within 0.5 eV of the conduction edge, the lower of a singlet and a triplet is taken. A charged cell's PBEsol start warns of BRMIX, as it begins from neutral atoms. The gases, the alignment, the gap and the edge are VASP's own, the last two from a run at Γ alone.", "cell's_gap_eV": 1.24, "formation_energy_by_charge_eV": {"+1": 5.47, "−1": 4.48}, "level_(+1/−1)_from_the_conduction_edge_eV": -0.5}], "note_on_the_runs": "A run of rough relaxations has up to four, with the time of all and the steps of the longest.", "run_times": ["rough r²SCAN relaxations of a search, in our DFT code, 34 runs (180 atoms): 75 to 2,414 s each on 4 vCPUs (AMD EPYC, Intel Xeon).", "relaxations with a learned potential, and not DFT, 2 runs (180 atoms): 7 to 8 s each on one shared H100.", "r²SCAN relaxation and single point, in our DFT code, 3 runs (180 atoms): 219 to 738 s each on 8 vCPUs (AMD EPYC, Intel Xeon).", "single points in HSE06, DD-PBE0, HISS, with the search for lower states, in our DFT code, 2 runs (180 atoms): 1,266 to 3,176 s each on 16 vCPUs (Intel Xeon).", "HSE06 relaxation and single point, in our DFT code, 2 runs (180 atoms): 773 to 1,827 s each on 16 vCPUs (Intel Xeon).", "r²SCAN force constants by finite differences, in our DFT code, 3 runs (180 atoms): 230 to 679 s each on 8 vCPUs (AMD EPYC, Intel Xeon).", "single points in HSE06, DD-PBE0, HISS, with the search for lower states, in our DFT code (180 atoms): 110 s on one H100.", "HSE06 relaxation and single point, in our DFT code (180 atoms): 55 s on one H100.", "the molecule N₂ in each method, with its modes, in our DFT code (2 atoms): 208 s on 8 vCPUs (AMD EPYC 9755).", "the molecule O₂ in each method, in our DFT code (2 atoms): 43 s on one H200.", "rough r²SCAN relaxations of a search, in our DFT code (180 atoms): 9 s on one H200.", "r²SCAN relaxation and single point, in our DFT code (180 atoms): 24 s on one H200.", "single points in HSE06, DD-PBE0, HISS, with the search for lower states, in our DFT code (180 atoms): 54 s on one H200.", "HSE06 relaxation and single point, in our DFT code (180 atoms): 24 s on one H200.", "single points in r²SCAN, HSE06, DD-PBE0, HISS, with the search for lower states, in our DFT code (180 atoms): 154 s on one H200.", "single points in HSE06, with the search for lower states, in our DFT code (180 atoms): 47 s on one H200."]}